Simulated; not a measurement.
{"formula": "Y2ZnSi3", "space_group": "Imm2", "property": "orbital make-up of the electronic states", "method": {"name": "r²SCAN, with Löwdin's projections of the states", "program": "our DFT code", "known_error": "In our tests on 61 crystals, our DFT code and VASP agreed within 0.05 eV on a centre and 1 point on a share nine times in ten, but another choice of orbitals often changes a share by 10 to 60% of itself, and typically moves a centre by 0.1 eV, or by 0.3 for an early metal's d and 0.7 for a metal's p."}, "notes": ["Our DFT code projects the states on free atoms' orbitals, made orthogonal by Löwdin's method, and our own script averages over energy, so counts and shares are approximate.", "A shell's centre is the mean energy of the middle 80% of its filled states, over all its element's atoms, and its marks are the means around their 10% and 90% points. Its count includes its share of the bonds, so a formally empty shell has one too.", "In our tests against measurement (in arXiv:1505.05245 and arXiv:2007.11150), r²SCAN put the d states of Zn and Cd 1.6 to 3.2 eV too high.", "Energies are from the Fermi level, and states are counted down to −17 eV. A shell may have gaps between its marks, so its centre is a mean and needn't be a level. Weight in a distant band can pull a mark far out, and the centre too.", "Densities of states are of both spins, and are converged to about 5%, except beside narrow peaks and in dips. Those at the Fermi level are averaged over about 0.1 eV, so beside a steep edge they take in its tail.", "The rest of the states lies in shells that aren't named, such as most elements' outer s, or in no orbital, as between the atoms. Most metals' empty p shells aren't projected on, so their neighbours' counts and shares take in part of that weight.", "The d shell of Y is wide enough to take in part of the neighbours' states, so its weight in the filled states and at the Fermi level can be too high."], "structure": {"cell": {"a": 4.079, "b": 4.079, "c": 13.797}, "sites": [["Y", "2a", 0, 0, 0], ["Y", "2b", 0, 0.5, 0.2584], ["Zn", "2a", 0, 0, 0.5899], ["Si", "2a", 0, 0, 0.422], ["Si", "2b", 0, 0.5, 0.6713], ["Si", "2b", 0, 0.5, 0.8383]], "relaxed_in": "r²SCAN", "starting_structure": "a calculated one from the Alexandria database"}, "values": {"filled_shells": {"Y 4d": {"electrons_per_atom": 2.4, "centre_eV": -2.69, "lower_mark_eV": -8.1, "upper_mark_eV": -0.5}, "Zn 3d": {"electrons_per_atom": 9.9, "centre_eV": -8.25, "lower_mark_eV": -8.7, "upper_mark_eV": -7.8}, "Si 3p": {"electrons_per_atom": 3.1, "centre_eV": -3.99, "lower_mark_eV": -8.1, "upper_mark_eV": -1.6}}, "states_at_the_fermi_level_per_eV_per_atom": 0.18, "mean_states_per_eV_per_atom_in_ranges_from_the_fermi_level": {"−1.5 to 0 eV": 0.34, "−0.3 to 0 eV": 0.18, "0 to 0.3 eV": 0.2, "0 to 1.5 eV": 0.38}, "shares_at_the_fermi_level_percent": {"Y 4d": 58, "Si 3p": 24, "Zn 3d": 1, "the rest": 18}, "states_at_the_fermi_level_per_eV_per_atom_of_its_element": {"Y 4d": 0.31, "Zn 3d": 0.007, "Si 3p": 0.086}}, "ground_state": {"method": "r²SCAN", "program": "our DFT code", "energy_above_hull_meV_per_atom": 0, "magnetic_order": "none"}, "notes_on_the_results": {"notes": ["Within 1.5 eV of the Fermi level the density of states, per eV and atom and averaged over about 0.1 eV, is highest (0.57) at −1.45 eV. Within 1.5 eV of the Fermi level it is lowest (0.16) at −0.05 eV."]}, "run_times": {"this_property": ["Our DFT code, r²SCAN single point with density of states (6 atoms, 9×9×9 k-mesh, 17×17×17 k-mesh for the density of states): 29 s on 16 vCPUs (AMD EPYC)."]}}